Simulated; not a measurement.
{"formula": "SrAg2S2", "space_group": "P-3m1", "property": "surface energy and band edges", "of": {"face": "(1 0 -1 1)", "termination": "Ag, with S at 0.64 Å beneath it as cut"}, "method": {"name": "r²SCAN on a slab, with HSE06 for the band edges that are marked so", "program": "dft", "known_error": "In our tests on ten faces, ionisation energies were on average 0.4 eV off in HSE06 and 0.8 in r²SCAN, and up to 1.1 and 1.7 too low (MgO), and seven faces' affinities 0.3 and 0.4 eV off on average, and up to 0.9 and 1.2; the surface energy is untested."}, "notes": ["The band edges are the crystal's own, and leave out the face's states in the gap.", "The slab is bare and stoichiometric. A learned potential (PET-OMat) chose its cut and starting positions, from which r²SCAN relaxed it, with its middle held. A reconstruction may have been missed.", "The remaining notes are on the crystal's structure and ground state.", "r²SCAN puts Cu's and Ag's filled d levels too high, so such a compound's gap is typically 0.6 to 1.1 eV too narrow, and can close."], "values": {"surface_energy_J_per_m2": 0.36, "ionisation_energy_eV": 4.7, "electron_affinity_eV": 3.44, "ionisation_energy_hse06_eV": 5.1, "electron_affinity_hse06_eV": 3.25, "gap_at_face_eV": 1.12, "filled_surface_states_above_valence_top_eV": 0.14, "tensile_surface_stress_averaged_over_directions_N_per_m": 0.3, "outer_atoms_move_out_from_slab_middle_A": {"Ag": -0.7}}, "structure": {"cell": {"a": 4.282, "c": 7.02}, "sites": [["Ag", "2d", "1/3", "2/3", 0.379], ["Sr", "1a", 0, 0, 0], ["S", "2d", "1/3", "2/3", 0.7603]], "relaxed_in": "r²SCAN", "starting_structure": "a calculated one from the Alexandria database", "slab": {"atoms": 35, "thickness_A": 23.0, "surface_cell": {"a": 4.28, "b": 8.22, "gamma": 74.9}}}, "ground_state": {"method": "r²SCAN", "program": "dft", "energy_above_hull_meV_per_atom": 2, "magnetic_order": "none"}, "notes_on_the_results": {"notes": ["The cut breaks 5.9 Ag–S (2.66 Å) and 5.9 Sr–S (2.99 Å) bonds per nm², besides 2.9 Ag–Ag (3.00 Å) contacts, for the two new faces together."]}, "run_times": {"this_property": ["The learned potential PET-OMat, first guess at the structure, which DFT may not use (5 atoms): 11 s on 4 vCPUs (AMD EPYC).", "The learned potential PET-OMat, screening and relaxations of candidate slabs, 3 runs (at most 128 atoms): from 15 s (1 face) to 3.1 min (12 faces) on 16 vCPUs (AMD EPYC), summing to 3.8 min.", "r²SCAN relaxation in a fixed cell, 4 runs (8 k-points, cell with vacuum, 4 steps): from 14 s (25 atoms) to 30 s (40 atoms) on 16 vCPUs (AMD EPYC), summing to 85 s.", "r²SCAN relaxation in a fixed cell, 2 runs (16 k-points, cell with vacuum): 9 s (10 atoms, 3 steps) and 10 s (15 atoms, 2 steps) on 4 vCPUs (AMD EPYC).", "r²SCAN single point, 10 runs: from 5 s (5 atoms, 100 k-points) to 35 s (30 atoms, 10 k-points, cell with vacuum) on 4 vCPUs (AMD EPYC), summing to 2.5 min.", "r²SCAN single point, 2 runs (cell with vacuum): 16 s (40 atoms, 10 k-points) and 22 s (35 atoms, 15 k-points) on 16 vCPUs (AMD EPYC).", "r²SCAN single point with band energies, 2 runs (cell with vacuum): 46 s (40 atoms, 10 k-points, bands at 21 k-points) and 54 s (35 atoms, 15 k-points, bands at 35 k-points) on 16 vCPUs (AMD EPYC).", "r²SCAN single point with band energies, 3 runs: from 4 s (5 atoms, 75 k-points, bands at 1 k-point) to 17 s (15 atoms, 25 k-points, bands at 16 k-points, cell with vacuum) on 4 vCPUs (AMD EPYC), summing to 26 s.", "HSE06 single point with band energies (5 atoms, 196 k-points, bands at 1 k-point): 12 s on 16 vCPUs (AMD EPYC).", "HSE06 single point, 3 runs (cell with vacuum): from 9 s (10 atoms, 9 k-points) to 72 s (30 atoms, 6 k-points) on 16 vCPUs (AMD EPYC), summing to 2.2 min.", "Together these used 2.9 vCPU-hours.", "These runs were for 3 cuts of its faces together."]}}